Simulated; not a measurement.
{"property": "core-level binding energies and their shifts (XPS)", "surface": "bare monoclinic ZrO₂(-111)", "species": "NMe3 (trimethylamine), adsorbed whole. Its N is bonded to 1 Zr of the surface.", "structure_from": "r²SCAN+rVV10 in our DFT code relaxed it, after a search with a learned potential. It's the lowest structure found in which the adsorbate stays whole, and its reactions, which may lead lower, weren't searched for. In that functional it lies at -1.46 eV from the clean slab and the free adsorbate.", "series": ["Core levels after adsorption of ammonia and the methylamines on bare monoclinic ZrO₂(-111), changing the number of methyl groups", "Core levels after adsorption of NMe3 on bare oxides, changing the oxide"], "slab": "The slab was cut from the bulk crystal, with 3 trilayers, of which the lowest is held. Its back is bare and relaxed. Here its cell has 72 O, 36 Zr, 3 C, N and 9 H in all, on 1.33 nm², which makes 0.75 of the added species per nm².", "definition": "A binding energy is the energy that takes one electron out of that atom's core shell, with the other electrons relaxed and the nuclei held, as in the main line of an X-ray photoelectron spectrum (XPS). It counts from the clean face's vacuum level, with the substrate's own lines held where they are on the clean face, as spectra are aligned in practice. A measured spectrum counts from the sample's Fermi level, and so lies several eV lower, so it's the distances between the lines here, the substrate's included, that compare with one. A shift is this line less the other, so that a positive one is a higher binding energy. Its initial-state part is the change in the depth of the shell's Kohn–Sham level without a hole, and its final-state part is the rest, which is negative where the hole is better screened. Satellites, multiplets and vibrations are left out.", "method": "Plane-wave PAW DFT in VASP 6.6.1, in r²SCAN, HSE06 and PBEsol, all on that one structure, with a cutoff of 450 eV, real-space projectors, Gaussian smearing of 0.05 eV, the Γ point, and the Coulomb kernel cut off across the vacuum. The PAW files are O, Zr_sv, C, N_GW and H. Each energy is the difference of two self-consistent total energies, with and without the hole (ΔSCF). The hole is spherical and has no spin, and the rest of the core is frozen. The runs have no spin. The electron leaves the slab. Our own classical correction turns the thin slab, with a hole in every cell, into a thick solid with one hole. It treats the hole as a charge in a layered dielectric (after Komsa and Pasquarello, Phys. Rev. Lett. 110, 095505, 2013), whose permittivity is the slab's own answer to a field in r²SCAN. With a hole the bands' fillings are held, with few or no empty bands, so VASP's warnings of too few bands and of their order are expected. The energy is minimised until a step gains under 3 meV, or for at most 16 steps (twice, if those still gain over 30), in PBEsol from the ground state's orbitals, and then in each other functional from the last one's. That aims at the state which grows out of the ground state, though where the hole pulls an empty level down, electrons can drift into it. Charges are Bader's, from critic2, and count the hole's own. They're only a rough guide to a shift, since a hole makes its atom's basin swell, and the border between two atoms of one element moves easily. So a species' gain of Bader electrons overstates what the hole draws from the slab, most of all where its atom is bonded to the surface. A bond here is a distance within about 0.4 Å of the sum of two covalent radii.", "scale": "The calculation gives only differences, so each functional is made to match one measured line of each element, which no shift depends on: N 1s at 405.52 eV in NH3 gas (as given by Jana and Herbert, 2023); C 1s at 290.84 eV in CH4 gas (as given by Wang and Chong, 2025); Zr 3d5/2 at 178.8 eV from the Fermi level in zirconium (as given by the X-Ray Data Booklet), with HSE06 made to match r²SCAN on ZrCl4 gas instead; O 1s at 539.9 eV in H2O gas (as given by Ozaki et al., 2016). ", "known_errors": "Our lab check was on OH, water and small molecules on oxides, half of them on TiO₂. r²SCAN missed 14 measured shifts between two lines of one element in one sample by 0.30 eV on average, or 11% of their mean size (HSE06 by 0.31 eV and PBEsol by 0.29 eV), and by 1.1 at most, and had the right sign in 14 of the 14 of 0.2 eV or more. It missed 4 distances between lines of unlike elements by 0.34 eV on average, or 0.16% (HSE06 by 0.26 eV and PBEsol by 0.53 eV), and by 0.5 at most. That met our own marks. It had no case like this one, with such a species on this sort of substrate, so these values' errors may be larger. A transition metal's own line in a compound is less sure: r²SCAN missed 6 measured shifts of Ti, Cr, Fe and Co between gases by 0.45 eV on average, or 18% (HSE06 by 0.30 eV). The scale of Zr is set in a metallic crystal, and carries over to other materials less well. On such scales r²SCAN's binding energies of gases were off from measurements by -0.1 to +0.1 eV for Sn, -1.2 to -0.3 eV for Ti, -1.1 to -0.3 eV for Cr, +0.3 to +0.4 eV for Fe and +0.2 to +0.9 eV for Co (at most 0.3%), and no other element was tested. A distance between such a line and another element's has that error too, and shifts between like compounds should be surer. On the molecules by which we chose the PAW files, r²SCAN's shifts differed on average from those of all-electron PySCF, whose whole core relaxes, by 0.04 eV for N (1%; 8 molecules; 0.02 eV in the final-state part alone), 0.05 eV for C (1%; 10 molecules; 0.03 eV in the final-state part alone), 0.05 eV for Zr (2%; 4 molecules; 0.05 eV in the final-state part alone) and 0.03 eV for O (2%; 8 molecules; 0.05 eV in the final-state part alone). In tests on a few insulators and semiconductors, a line moved by 0.03 eV on average and 0.16 at most with the holes twice as far apart, at the same coverage (21 holes, in PBEsol); by 0.03 eV on average and 0.10 at most with a thicker slab (9 holes, in PBEsol); by 0.01 eV on average and 0.08 at most with a finer k-mesh (15 holes, in PBEsol); by 0.03 eV on average and 0.13 at most with a cutoff of 600 eV and exact projectors (9 holes, in r²SCAN). Between our thin slabs of one compound, the distance of the substrate's own lines from each other varies by up to about 0.4 eV (0.7 in SrTiO₃). No shift of a surface species from a free molecule was checked against measurements, and such a one also has the error of the face's vacuum level. The lines are for this coverage, and include the field of the species in the other cells. In three PBEsol tests outside metals, a quarter of the coverage moved a line by 0.14 to 0.37 eV, or 14 to 27% of the species' change to the vacuum level. A line also depends on its structure: bonds 0.02 Å shorter moved one molecule's Hf 4f by 0.22 eV.", "substrate": {"about": "Its own lines are of a hole on one atom near the clean slab's middle, which is only 4 Å under its outermost atoms, moved by their initial-state shifts to the mean of that element's atoms there.", "binding_energy_eV": {"Zr 3d5/2": {"r²SCAN": 186.73, "HSE06": 186.76, "PBEsol": 186.43}, "O 1s": {"r²SCAN": 535.15, "HSE06": 535.18, "PBEsol": 535.34}}, "standard_deviation_of_those_atoms'_levels_in_r²SCAN_eV": {"Zr": 0.09, "O": 0.29}, "electronic_permittivity_in_the_slab's_middle_in_r²SCAN": 4.9, "change_of_the_vacuum_level_from_the_clean_face's_in_r²SCAN_eV": -0.68}, "lines": [{"line": "N 1s", "atom": "N1", "which_is": "N in NMe3, bonded to 3 C, and to Zr of the surface", "atoms_like_it_with_itself": 1, "bond_lengths_ang": {"C": [1.47, 1.48, 1.48], "surface Zr": [2.53]}, "height_over_the_clean_face's_outermost_heavy_atom_ang": 1.2, "binding_energy_eV": {"r²SCAN": 405.35, "HSE06": 405.43, "PBEsol": 405.47}, "shifts": [{"from": "free NMe3's N bonded to 3 C", "eV": {"r²SCAN": 0.6, "HSE06": 0.65, "PBEsol": 0.55}, "initial-state_part_in_r²SCAN_eV": 2.2, "final-state_part_in_r²SCAN_eV": -1.6}], "in_r²SCAN": {"bader_charge_without_and_with_the_hole_e": [-1.16, -1.15], "species'_gain_of_bader_electrons_with_the_hole": 0.16, "correction_for_the_hole's_images_already_included_eV": 2.56}}, {"line": "C 1s", "atom": "C2", "which_is": "C in NMe3, bonded to 3 H and N", "atoms_like_it_with_itself": 3, "bond_lengths_ang": {"H": [1.09, 1.09, 1.1], "N": [1.47]}, "height_over_the_clean_face's_outermost_heavy_atom_ang": 1.8, "binding_energy_eV": {"r²SCAN": 291.13, "HSE06": 291.18, "PBEsol": 291.07}, "shifts": [{"from": "free NMe3's C bonded to 3 H and N", "eV": {"r²SCAN": -0.14, "HSE06": -0.1, "PBEsol": -0.21}, "initial-state_part_in_r²SCAN_eV": 1.27, "final-state_part_in_r²SCAN_eV": -1.41}], "in_r²SCAN": {"bader_charge_without_and_with_the_hole_e": [0.27, -0.81], "species'_gain_of_bader_electrons_with_the_hole": 0.14, "range_of_the_like_atoms'_initial-state_shifts_from_this_one_eV": [-0.29, 0.0], "correction_for_the_hole's_images_already_included_eV": 2.59}}, {"line": "Zr 3d5/2", "atom": "Zr3", "which_is": "surface Zr bonded to 6 O, and to N of the species", "atoms_like_it_with_itself": 1, "bond_lengths_ang": {"O": [2.07, 2.12, 2.14, 2.15, 2.17, 2.24], "species N": [2.53]}, "height_over_the_clean_face's_outermost_heavy_atom_ang": -1.3, "binding_energy_eV": {"r²SCAN": 186.72, "HSE06": 186.77, "PBEsol": 186.39}, "shifts": [{"from": "the substrate's own line", "eV": {"r²SCAN": -0.01, "HSE06": 0.0, "PBEsol": -0.03}, "initial-state_part_in_r²SCAN_eV": -0.02, "final-state_part_in_r²SCAN_eV": 0.01}], "in_r²SCAN": {"bader_charge_without_and_with_the_hole_e": [2.63, 2.65], "correction_for_the_hole's_images_already_included_eV": 2.2}}], "agreement_of_the_functionals": {"shifts_whose_sign_they_agree_on": 2, "shifts_whose_sign_they_disagree_on": 0, "other_shifts_within_0.1_eV_of_zero_in_one_or_more": 1, "their_mean_span": "0.08 eV, or 32% of the shifts' mean size"}, "clean_face's_top_atoms'_binding_energies_in_r²SCAN_eV": ["Zr bonded to 6 O, 1.4 Å deep: 186.75", "Zr bonded to 7 O, 1.4 Å deep: 186.50"], "structure": {"about": "In Å, with z along the outward normal. The atoms with lines are numbered, and the rest of the species and the slab's nearest atoms follow.", "cell_ang": [[11.97, 0.0, 0.0], [-4.981, 11.115, 0.0], [0.0, 0.0, 22.0]], "atoms": ["N1 0.00 0.00 0.00", "C2 1.07 0.85 0.56", "Zr3 0.19 -0.39 -2.50", "C 0.11 -1.35 0.59", "C -1.29 0.59 0.41", "H 2.04 0.40 0.34", "H 1.00 1.86 0.16", "H 0.97 0.90 1.66", "H -0.62 -2.02 0.14", "H -0.04 -1.31 1.67", "H 1.12 -1.74 0.39", "H -1.39 1.59 0.00", "H -1.34 0.65 1.50", "H -2.10 -0.06 0.08", "O -1.77 -0.94 -2.21", "O 1.41 1.16 -3.30", "O 0.60 -2.40 -3.11", "O 2.16 -0.85 -1.78", "O -0.99 1.43 -2.48", "O -1.53 -3.49 -1.19", "O -0.21 -0.49 -4.70", "O 2.14 3.01 -1.66", "O -0.85 3.85 -1.20", "Zr -3.00 0.83 -2.39", "O -4.20 -0.72 -1.63", "Zr 3.31 1.10 -2.11", "O -3.59 2.91 -1.73", "Zr 0.26 3.08 -2.67", "O 4.82 0.20 -1.19", "Zr 2.67 -2.87 -2.36", "Zr -3.05 -2.62 -2.12", "O 1.46 -4.42 -1.63", "Zr 0.93 -2.32 -5.22", "Zr 1.10 1.12 -5.47", "O 2.24 -0.75 -5.39"]}, "run_times": ["the ground state of a slab in VASP, in PBEsol and then r²SCAN and then HSE06, with its answer to a field (121 atoms): 3,241 s on 16 vCPUs (AMD EPYC).", "a core hole of a slab in VASP, in PBEsol and then r²SCAN and then HSE06, 3 runs (121 atoms): 1,487 to 1,850 s each on 16 vCPUs (AMD EPYC, Intel Xeon)."]}